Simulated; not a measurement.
{"formula": "RuRh8", "space_group": "I4/mmm", "property": "orbital make-up of the electronic states", "method": {"name": "r²SCAN, with Löwdin's projections of the states", "program": "our DFT code", "known_error": "In our tests on 61 crystals, our DFT code and VASP agreed within 0.05 eV on a centre and 1 point on a share nine times in ten, but another choice of orbitals often changes a share by 10 to 60% of itself, and typically moves a centre by 0.1 eV, or by 0.3 for an early metal's d and 0.7 for a metal's p."}, "notes": ["Our DFT code projects the states on free atoms' orbitals, made orthogonal by Löwdin's method, and our own script averages over energy, so counts and shares are approximate.", "A shell's centre is the mean energy of the middle 80% of its filled states, over all its element's atoms, and its marks are the means around their 10% and 90% points. Its count includes its share of the bonds, so a formally empty shell has one too.", "Energies are from the Fermi level, and states are counted down to −12 eV. A shell may have gaps between its marks, so its centre is a mean and needn't be a level. Weight in a distant band can pull a mark far out, and the centre too.", "Densities of states are of both spins, and are converged to about 5%, except beside narrow peaks and in dips. Those at the Fermi level are averaged over about 0.1 eV, so beside a steep edge they take in its tail.", "The rest of the states lies in shells that aren't named, such as most elements' outer s, or in no orbital, as between the atoms. Most metals' empty p shells aren't projected on, so their neighbours' counts and shares take in part of that weight."], "structure": {"cell": {"a": 8.059, "c": 3.794}, "sites": [["Ru", "2a", 0, 0, 0], ["Rh", "8h", 0.336, 0.336, 0], ["Rh", "8i", 0.3314, 0, 0]], "relaxed_in": "r²SCAN", "starting_structure": "a calculated one from the Alexandria database"}, "values": {"filled_shells": {"Ru 4d": {"electrons_per_atom": 7.1, "centre_eV": -3.31, "lower_mark_eV": -5.7, "upper_mark_eV": -0.8}, "Rh 4d": {"electrons_per_atom": 8.1, "centre_eV": -3.17, "lower_mark_eV": -5.6, "upper_mark_eV": -0.8}}, "states_at_the_fermi_level_per_eV_per_atom": 1.03, "mean_states_per_eV_per_atom_in_ranges_from_the_fermi_level": {"−1.5 to 0 eV": 1.24, "−0.3 to 0 eV": 0.99, "0 to 0.3 eV": 1.18, "0 to 1.5 eV": 1.13}, "shares_at_the_fermi_level_percent": {"Rh 4d": 82, "Ru 4d": 12, "the rest": 5}, "states_at_the_fermi_level_per_eV_per_atom_of_its_element": {"Ru 4d": 1.15, "Rh 4d": 0.95}}, "ground_state": {"method": "r²SCAN", "program": "our DFT code", "energy_above_hull_meV_per_atom": 0, "magnetic_order": "none"}, "notes_on_the_results": {"notes": ["Within 1.5 eV of the Fermi level the density of states, per eV and atom and averaged over about 0.1 eV, is highest (1.96) at +0.60 eV. It stays above half of that from −0.03 to +0.97 eV. Within 1.5 eV of the Fermi level it is lowest (0.22) at the upper end of that range."]}, "run_times": {"this_property": ["Our DFT code, r²SCAN single point with density of states (9 atoms, 10×10×10 k-mesh, 19×19×19 k-mesh for the density of states): 31 s on 16 vCPUs (AMD EPYC)."]}}